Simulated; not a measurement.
{"fragment": "Cp", "formula": "C5H5", "covered_by": "Al*, 20 in the cell, or 12.2 a nm²", "abbreviations": {"Cp": "cyclopentadienyl, C5H5"}, "face": "NiAl(110)", "about": "Part of a network of reactions for the thermal atomic layer deposition of NiAl on itself. The slab was cut from the crystal at rev-vdW-DF2's lattice (a = 2.881 Å), and is 6.2 Å thick, with its lowest 50% of atoms held and Al and Ni outermost. In rev-vdW-DF2 it had the lowest surface energy of 8 endings of 5 low-index faces that aren't polar, each in its smallest cell, at chemical potentials midway between those of the film's equilibria with its two neighbouring solids. In rev-vdW-DF2's tests of this slab with Cl, CO and an adatom, a finer k-mesh than the energies' moved an energy of adsorption by up to 0.02 eV (1.2%), a wider cell (where the site was the same) by 0.01 eV (1.1%), and more held layers by 0.04 eV (2.9%), where the percentages are of those energies' mean size.", "method": "Plane-wave PAW DFT in our DFT code. rev-vdW-DF2 made the structures and vibrations, from starts that learned potentials proposed, and r²SCAN+rVV10, optB88-vdW and RPBE are single points on those structures. optB88-vdW is close kin to rev-vdW-DF2, so their agreement shows little. RPBE has no dispersion, so it binds large fragments too weakly, to the slab and to each other. A star marks what is adsorbed. Energies are electronic, with no zero-point energy unless they say so. PET-MAD ran with D3 dispersion. The slab is Al56Ni56, with its lowest 56 atoms held, in a cell of 1.64 nm² by 25 Å, with a dipole correction. Its k-mesh is 2×2 shifted for structures and 3×3 for energies, which are extrapolated from a Gaussian smearing of 0.2 eV. Each energy had a search for lower electronic states. rev-vdW-DF2's also tested for a magnet, and the other methods have spin only where it found one. In a bond or a structure the slab's atoms are marked (s) and the layer's (l), and z is from the slab's highest atom under the layer alone. Atoms count as bonded within 1.22 times the sum of their covalent radii plus 0.1 Å, and hollows of different stacking aren't told apart. Wavenumbers are with the slab held still, so by the reduced mass the stretch of a bond to one of its atoms is too low, by up to about half where that atom is much the lighter. The layer is held still too, so the stretch of a heavy atom's bond to one of its light atoms can be several times too low. The layer serves as the surface. Its atoms stay near their places in the lowest arrangement found in which all touch the slab, and none of the slab's moves by over about 1.8 Å. Each energy is taken against that layer alone. Whatever the equation names is added to the whole layer. Whether such a layer would form, or last at a process's temperature, isn't tested here.", "the_layer_alone_in_rev-vdW-DF2": {"copies_by_their_bonds": {"Al to 1 Al and 2 Ni": 10, "Al to 2 Al and 1 Ni": 6, "Al to 2 Al and 2 Ni": 4}, "contacts_of_bonding_length_between_copies": {"Al–Al": 47}}, "known_errors": ["Against 9 binding energies of H, O and small molecules on Ru, Rh and Ir, derived from measurements, the mean absolute error was 0.33 eV (29% of the mean size) in rev-vdW-DF2, 0.49 (43%) in r²SCAN+rVV10, 0.33 (29%) in optB88-vdW and 0.29 (25%) in RPBE. In rev-vdW-DF2, all of them were too strong. RPBE's error is mostly that of NH₃ and two alkanes, which it binds too weakly or not at all. In rev-vdW-DF2, 7 differences between them of over 0.2 eV (0.61 on average) were 25% off, and 100% had the right sign. So rev-vdW-DF2 missed our pass mark (0.2 eV and 25%, with differences under 50% off and 85% right in sign). Trends between faces are barely tested. No measured case had a halogen, a precursor or a large ligand, or was on Mo or a compound.", "That check is of clean faces. Among spectators only two values were checked, water's binding among O on Ru and CO's barrier to burning among O on Rh (with 0.44 of a layer, against the measured 0.5), and the mean absolute error was 0.18 eV (20% of the mean size) in rev-vdW-DF2, 0.33 (37%) in r²SCAN+rVV10, 0.18 (21%) in optB88-vdW and 0.27 (30%) in RPBE. These are too few for a pass.", "A lower arrangement may exist. A fragment that is no step's reactant has seldom had such a start.", "Of 161 random states and tops on covered faces, a search twice as long from another seed found one lower by over 0.1 eV for 29 (18%), by 1.12 eV at most, and only a higher one for 25. It found one for 1 of the 2 that had none.", "In 14 random cases with no spin in the narrower cells, VASP's r²SCAN+rVV10 gave the saddles' heights over their two ends within 0.008 eV of this program's on average (1.0% of their mean size), and 0.04 eV at worst."], "search": "The learned potential PET-MAD relaxed 112 starts, and then 96 changes to the lowest. Another learned potential relaxed the lowest again, with more starts. DFT relaxed 4 of the proposed structures.", "reaction": "5 CH4(g) → (Cp)* + 7.5 H2(g)", "its_energy_eV": {"covered": {"rev-vdW-DF2": 5.03, "r²SCAN+rVV10": 5.5, "optB88-vdW": 4.94, "RPBE": 6.64, "range": "1.70 eV, 31% of their mean size (0.56 eV without RPBE)", "signs": "agree"}, "clean": {"rev-vdW-DF2": 5.38, "r²SCAN+rVV10": 5.9, "optB88-vdW": 5.48, "RPBE": 7.09}}, "rise_from_the_clean_face_eV": {"rev-vdW-DF2": -0.35, "r²SCAN+rVV10": -0.4, "optB88-vdW": -0.53, "RPBE": -0.46, "range": "0.18 eV, 41% of their mean size (0.18 eV without RPBE)", "signs": "agree"}, "in_rev-vdW-DF2": {"bonded": "C to 1 Al (×4)", "bonded_on_the_clean_face": "C to 1 Ni (×2); C to 1 Al; C to 1 Al and 1 Ni (×2)", "bonds_to_the_slab_Å": {"C1–Al(l)": [2.06], "C3–Al(l)": [2.02], "C5–Al(l)": [2.03], "C9–Al(l)": [2.55]}, "own_bonds_Å": {"C1–C3": 1.57, "C3–C5": 1.56, "C5–C7": 1.47, "C1–C9": 1.49, "C7–C9": 1.37}, "bader_charge_e": -1.95, "bader_charges_e": {"C1": -0.57, "C3": -0.6, "C5": -0.59, "C7": -0.09, "C9": -0.23}, "work_function_eV": {"the_layer_alone": 4.48, "with_it": 4.15}, "structure_Å": "C1 0.00 0.00 3.62; H2 -0.76 -0.19 4.40; C3 1.03 -1.18 3.50; H4 0.91 -1.85 4.37; C5 2.44 -0.51 3.54; H6 3.15 -0.99 4.23; C7 2.19 0.89 3.90; H8 2.98 1.60 4.15; C9 0.85 1.18 3.96; H10 0.45 2.11 4.39; Al(l) -1.10 0.51 1.97; Al(l) 0.88 -2.27 1.80; Al(l) 3.33 -0.61 1.71; Al(l) 1.20 2.60 1.87"}, "notes": ["Some of the clean face's values are from a cell of another width."], "run_times": ["a search for a fragment's layers with the learned potential PET-MAD (146 atoms): 3,855 s on 16 vCPUs (AMD EPYC).", "anneals by molecular dynamics, and relaxations with a learned potential, and not DFT (132 atoms): 59 s on one shared H100.", "relaxations with a learned potential, and not DFT, 2 runs (132 to 142 atoms): 1 to 17 s each on one shared H100.", "rev-vdW-DF2 relaxation of a slab in our DFT code, 9 runs (132 to 142 atoms): 71 to 454 s each on 16 vCPUs (AMD EPYC, Intel Xeon).", "rev-vdW-DF2 single point on a slab in our DFT code, with a search for lower electronic states, 5 runs (132 to 142 atoms): 46 to 493 s each on 16 vCPUs (AMD EPYC).", "a search for a fragment's poses with the learned potential PET-MAD (142 atoms): 1,024 s on 16 vCPUs (AMD EPYC).", "r²SCAN+rVV10 single point on a slab in our DFT code, with a search for lower electronic states, 2 runs (132 to 142 atoms): 400 to 473 s each on 16 vCPUs (Intel Xeon).", "optB88-vdW single point on a slab in our DFT code, with a search for lower electronic states, 2 runs (132 to 142 atoms): 102 to 122 s each on 16 vCPUs (AMD EPYC).", "RPBE single point on a slab in our DFT code, with a search for lower electronic states, 2 runs (132 to 142 atoms): 67 to 68 s each on 16 vCPUs (AMD EPYC).", "rev-vdW-DF2 force constants of an adsorbate by finite differences in our DFT code, 2 runs (142 atoms): 893 to 1,039 s each on 16 vCPUs (AMD EPYC)."]}